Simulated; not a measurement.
{"material": "amorphous SiO₂/largely crystalline HfO₂ with an oxide layer of 75% U and 25% Be", "family": "dipole layers between amorphous silica and largely crystalline hafnia", "design": {"dopant": "Be", "codopant": "U", "share": 75}, "added_cations_1e14_per_cm2": {"Be": 1.81, "U": 5.44}, "method": "Learned potentials made this structure. NEP89 quenched the two films, and PET-MAD relaxed them, and then, with every mass set to 25 u, melted the middle of the stack at 5000 K, held it at 3200 K for 4.5 ps, cooled it to 1400 K in 9 ps and then to 100 K, and relaxed it. r²SCAN at 500 eV (PAW, Γ point, dipole correction) then relaxed it for up to 12 steps, towards 0.12 eV/Å. Atoms tagged 0 stayed where the potentials put them, and those tagged 2 moved as one body. The undoped stacks' and crystalline oxides' values were calculated beforehand in the DFT code, with the same PAW files. A threshold shift is the vacuum step of a blank, which is the same stack with a layer of HfO₂, less this stack's.", "check_against_measurements": "This method missed its check: for six elements, differences between mean shifts were 0.32 V off, where 0.25 was allowed and predicting no change gives 0.44. That supports a large change's direction, and not its size. The other quantities are unchecked. No measured shift was compared for Be. No measured shift was compared for U.", "limits": "There is no silicon channel, gate metal or fixed charge, and the layer was put at the interface by hand. The potentials have no explicit long-range electrostatics. PET-MAD's energies favour large dipoles more than r²SCAN's do, so it probably exaggerates differences between layers. The slab's free faces can set its gap. The melt's height is fixed by an assumed volume for each oxide, which the added thickness mostly repeats.", "note": "This is one small glass. Its step scatters from glass to glass by 0.6 to 1.2 V, depending on the layer, so only the mean of many is a prediction. A state's shares are as the DFT code divides it among the atoms, and another division would give other shares.", "zero_of_the_shifts": "The blank only adds HfO₂ to HfO₂, which should shift nothing, yet its vacuum step lies 0.26 ± 0.05 V from that of the stack with no layer, for an unknown cause. So the zero of these shifts is unsure by about that much, and those from the blank were mostly more negative than the measured ones. This layer's mean shift is negative from the blank and positive from the stack with no layer, so the calculation doesn't show which way it moves a threshold.", "threshold_shift_of_all_cells_V": {"mean": -0.044, "standard_error": 0.062, "cells": 123, "mean_from_the_stack_with_no_layer": 0.228}, "r2SCAN": {"vacuum_step_hafnia_less_silica_eV": -1.794, "slab_gap_eV": 1.09, "highest_filled_state_shares": {"O": 0.93, "Si": 0.03, "Hf": 0.0, "U": 0.01, "Be": 0.02}, "lowest_empty_state_shares": {"O": 0.09, "Si": 0.0, "Hf": 0.0, "U": 0.91, "Be": 0.0}, "threshold_shift_V": 0.518, "largest_force_left_eV_per_angstrom": 1.036, "dopants": {"Be": {"effective_coordination_number": 3.36, "oxygen_bond_angstrom": 1.567, "share_of_its_oxygens_on_Si": 0.86, "share_of_its_oxygens_on_Hf": 0.14}, "U": {"effective_coordination_number": 4.15, "oxygen_bond_angstrom": 1.992, "share_of_its_oxygens_on_Si": 0.22, "share_of_its_oxygens_on_Hf": 0.59}}, "Si_O_Si_bridges": 42, "oxygens_on_one_Si": 12, "O_O_bonds": 0}, "structure_from_the_learned_potentials": {"cell_angstrom": [10.5, 10.5, 30.0], "elements": "O O O O O O Si O Si Si Si O O O O O Si Si Si O O O O O O Si Si Si O O O Si O O O O Si O O O O Si O O O O Si Si O O Si Si O O Si O O O O O Si Si Si Si O O O Si O O O Si O O Hf O O Hf Hf Hf O O O Hf O O O O Hf O O O Hf O O Hf O O O O Hf O Hf O O Hf O O O O O O Hf Hf Hf O Hf Hf O O O Hf Hf O Hf O O O Hf O Hf O O O O O O O O Hf Hf O O Hf O O U O O U O O Be U O O O O O Be U O O O O U O O U O O O", "tags": "0100011001001011101011011001110111101000011011110111000011000001101010102222111211211221221221212221112212222111221111111222111212112121212222111111111111111111111111111111", "positions_angstrom": [[2.609, 7.785, 8.35], [9.091, 4.314, 9.627], [5.663, 5.964, 8.567], [4.306, 8.141, 6.402], [8.296, 1.01, 6.239], [8.21, 6.372, 12.665], [9.31, 3.173, 10.803], [8.242, 5.737, 7.562], [5.286, 4.387, 8.501], [0.635, 4.814, 14.331], [10.488, 8.053, 6.516], [6.395, 3.799, 7.492], [3.442, 3.367, 11.566], [2.153, 3.563, 5.782], [5.459, 3.773, 9.955], [1.29, 7.972, 10.579], [3.142, 3.87, 13.077], [8.825, 5.439, 6.076], [1.252, 7.334, 9.142], [3.838, 4.085, 7.839], [4.357, 1.444, 9.865], [1.561, 4.222, 13.157], [0.274, 1.742, 6.072], [7.767, 0.569, 12.486], [4.118, 10.202, 14.256], [6.728, 1.001, 6.569], [0.624, 3.317, 6.316], [3.386, 8.885, 13.561], [7.652, 6.876, 9.926], [7.524, 9.791, 17.925], [6.477, 1.127, 8.197], [5.466, 0.42, 9.259], [8.771, 5.619, 16.343], [6.258, 10.405, 10.528], [5.761, 2.24, 12.022], [6.797, 8.0, 7.586], [0.241, 4.36, 9.32], [1.538, 8.068, 5.998], [9.853, 0.628, 8.266], [2.889, 5.972, 6.327], [6.051, 10.086, 6.145], [1.178, 9.244, 11.582], [0.709, 10.499, 10.603], [4.785, 4.361, 5.422], [4.453, 7.733, 13.333], [1.046, 5.742, 9.364], [4.719, 2.678, 10.867], [9.81, 0.328, 9.852], [9.567, 6.902, 5.778], [0.46, 3.432, 10.686], [7.535, 9.914, 11.354], [7.124, 6.951, 11.478], [9.976, 4.324, 5.746], [4.895, 9.647, 8.467], [7.15, 6.618, 8.379], [6.222, 2.207, 5.585], [2.67, 9.485, 12.203], [8.766, 9.681, 10.318], [7.487, 4.775, 5.313], [0.604, 3.731, 7.87], [3.409, 4.463, 6.305], [5.507, 8.925, 7.148], [6.265, 3.812, 5.871], [7.24, 2.103, 12.676], [5.488, 7.285, 16.306], [0.049, 7.833, 8.168], [0.183, 6.385, 14.13], [2.859, 7.511, 6.767], [9.076, 1.666, 10.354], [9.984, 9.557, 6.167], [8.29, 3.235, 12.075], [9.77, 0.587, 6.659], [8.894, 3.778, 22.673], [1.902, 9.029, 22.68], [7.145, 10.442, 23.158], [3.645, 1.383, 24.687], [0.257, 2.756, 20.635], [1.867, 3.908, 20.569], [1.846, 9.044, 20.517], [5.396, 2.53, 24.261], [5.783, 6.156, 11.731], [3.568, 10.319, 21.08], [3.65, 9.074, 24.638], [9.081, 9.683, 16.329], [8.109, 7.55, 19.243], [1.898, 6.307, 22.87], [7.148, 6.633, 24.682], [0.52, 6.756, 17.09], [7.146, 5.192, 23.157], [1.897, 3.779, 22.676], [0.255, 5.272, 21.166], [5.4, 3.776, 22.674], [3.646, 10.442, 23.162], [5.268, 8.018, 18.955], [8.896, 9.027, 22.676], [8.527, 2.735, 15.638], [0.148, 6.633, 24.685], [5.395, 1.055, 22.873], [7.147, 1.384, 24.683], [2.224, 8.005, 18.838], [9.083, 9.436, 19.717], [9.57, 5.02, 18.909], [8.896, 2.53, 24.258], [3.648, 3.825, 24.632], [10.188, 9.359, 17.947], [1.899, 7.778, 24.262], [1.897, 1.057, 22.872], [0.146, 1.385, 24.685], [3.648, 6.631, 24.683], [5.848, 0.69, 16.39], [10.386, 7.966, 20.437], [3.792, 5.077, 20.913], [0.147, 10.444, 23.161], [3.647, 5.192, 23.157], [9.133, 6.199, 20.45], [3.274, 6.308, 17.087], [5.636, 4.076, 20.299], [6.852, 7.94, 17.74], [7.168, 2.569, 20.327], [3.583, 7.843, 20.848], [5.309, 5.36, 18.736], [5.398, 7.779, 24.258], [1.897, 2.53, 24.26], [0.146, 9.075, 24.636], [5.217, 9.277, 20.549], [1.871, 5.426, 19.13], [8.81, 0.992, 19.169], [8.897, 1.054, 22.87], [3.676, 6.524, 19.3], [5.395, 9.027, 22.674], [6.844, 1.4, 18.581], [5.134, 2.716, 18.777], [5.398, 6.304, 22.868], [7.386, 2.69, 17.195], [7.144, 9.076, 24.633], [1.467, 4.599, 15.712], [7.147, 3.826, 24.635], [9.12, 0.927, 15.476], [0.144, 3.826, 24.632], [0.146, 5.194, 23.158], [8.897, 7.779, 24.261], [8.898, 6.306, 22.871], [10.346, 0.012, 21.039], [9.109, 1.918, 20.879], [5.174, 0.212, 19.085], [6.986, 2.384, 14.251], [8.476, 6.24, 14.635], [3.415, 2.518, 20.681], [2.196, 8.2, 14.481], [4.643, 1.466, 15.231], [7.247, 5.267, 20.979], [1.912, 3.029, 18.634], [0.643, 8.124, 14.014], [0.597, 4.564, 17.655], [10.111, 3.096, 16.946], [4.024, 5.129, 13.594], [6.617, 5.356, 14.868], [3.453, 2.523, 14.012], [0.173, 8.857, 12.75], [4.733, 6.354, 12.806], [1.64, 8.222, 16.803], [1.946, 0.129, 19.191], [7.154, 8.498, 11.989], [7.87, 8.106, 15.893], [3.343, 1.492, 16.862], [4.842, 5.526, 16.042], [9.635, 4.126, 14.394], [7.18, 9.995, 20.896], [3.388, 1.484, 18.933], [4.658, 3.675, 16.046], [2.802, 9.554, 16.676], [10.45, 8.703, 15.345]]}, "structure_after_r2SCAN": {"cell_angstrom": [10.5, 10.5, 30.0], "elements": "O O O O O O Si O Si Si Si O O O O O Si Si Si O O O O O O Si Si Si O O O Si O O O O Si O O O O Si O O O O Si Si O O Si Si O O Si O O O O O Si Si Si Si O O O Si O O O Si O O Hf O O Hf Hf Hf O O O Hf O O O O Hf O O O Hf O O Hf O O O O Hf O Hf O O Hf O O O O O O Hf Hf Hf O Hf Hf O O O Hf Hf O Hf O O O Hf O Hf O O O O O O O O Hf Hf O O Hf O O U O O U O O Be U O O O O O Be U O O O O U O O U O O O", "tags": "0100011001001011101011011001110111101000011011110111000011000001101010102222111211211221221221212221112212222111221111111222111212112121212222111111111111111111111111111111", "positions_angstrom": [[2.609, 7.785, 8.35], [9.194, 4.31, 9.75], [5.663, 5.964, 8.567], [4.306, 8.141, 6.402], [8.296, 1.01, 6.239], [8.565, 6.505, 12.672], [9.501, 3.155, 10.894], [8.242, 5.737, 7.562], [5.286, 4.387, 8.501], [0.979, 5.292, 14.341], [10.488, 8.053, 6.516], [6.395, 3.799, 7.492], [3.657, 3.334, 11.771], [2.153, 3.563, 5.782], [5.454, 3.79, 9.955], [1.346, 8.002, 10.556], [3.443, 3.96, 13.254], [8.825, 5.439, 6.076], [1.255, 7.336, 9.134], [3.838, 4.085, 7.839], [4.466, 1.401, 9.99], [1.908, 4.562, 13.248], [0.274, 1.742, 6.072], [7.906, 0.516, 12.52], [4.525, 10.334, 13.704], [6.728, 1.001, 6.569], [0.624, 3.317, 6.316], [3.716, 8.99, 13.163], [7.755, 6.906, 9.886], [8.21, 10.441, 17.706], [6.477, 1.127, 8.197], [5.524, 0.382, 9.286], [9.065, 6.724, 16.415], [6.423, 10.323, 10.477], [6.035, 2.269, 11.964], [6.797, 8.0, 7.586], [0.322, 4.354, 9.337], [1.538, 8.068, 5.998], [9.853, 0.628, 8.266], [2.889, 5.972, 6.327], [6.051, 10.086, 6.145], [1.363, 9.354, 11.406], [0.902, 10.57, 10.398], [4.785, 4.361, 5.422], [4.683, 7.772, 12.917], [1.092, 5.75, 9.372], [4.861, 2.67, 10.932], [9.912, 0.346, 9.834], [9.567, 6.902, 5.778], [0.635, 3.419, 10.688], [7.676, 9.888, 11.364], [7.391, 6.929, 11.474], [9.976, 4.324, 5.746], [4.895, 9.647, 8.467], [7.15, 6.618, 8.379], [6.222, 2.207, 5.585], [2.885, 9.579, 11.886], [8.95, 9.667, 10.386], [7.487, 4.775, 5.313], [0.604, 3.731, 7.87], [3.409, 4.463, 6.305], [5.507, 8.925, 7.148], [6.265, 3.812, 5.871], [7.446, 2.067, 12.713], [6.519, 7.397, 15.921], [0.049, 7.833, 8.168], [0.517, 6.858, 14.126], [2.859, 7.511, 6.767], [9.201, 1.671, 10.405], [9.984, 9.557, 6.167], [8.607, 3.17, 12.269], [9.77, 0.587, 6.659], [9.562, 4.528, 22.453], [2.569, 9.779, 22.46], [7.812, 11.193, 22.938], [4.312, 2.133, 24.467], [0.757, 3.776, 19.921], [2.551, 4.631, 20.371], [2.547, 9.621, 20.289], [6.064, 3.28, 24.041], [6.181, 5.982, 11.822], [4.274, 10.937, 20.843], [4.318, 9.824, 24.418], [9.688, 10.469, 16.052], [8.791, 8.342, 19.066], [2.566, 7.057, 22.65], [7.815, 7.384, 24.462], [1.169, 7.306, 16.954], [7.814, 5.942, 22.937], [2.565, 4.529, 22.456], [0.928, 6.048, 20.954], [6.067, 4.526, 22.454], [4.314, 11.192, 22.941], [6.018, 8.525, 18.651], [9.564, 9.777, 22.456], [8.641, 3.31, 15.417], [0.816, 7.383, 24.464], [6.063, 1.805, 22.652], [7.815, 2.134, 24.463], [2.958, 8.658, 18.546], [9.812, 10.204, 19.412], [10.03, 5.891, 18.727], [9.563, 3.28, 24.038], [4.316, 4.575, 24.412], [10.83, 10.08, 17.672], [2.566, 8.528, 24.042], [2.565, 1.807, 22.652], [0.814, 2.135, 24.465], [4.316, 7.382, 24.463], [6.065, 0.15, 15.9], [11.113, 8.752, 20.231], [4.468, 5.706, 20.632], [0.814, 11.194, 22.941], [4.315, 5.942, 22.936], [9.795, 7.025, 20.298], [4.06, 6.994, 16.829], [6.395, 4.794, 20.168], [7.617, 8.537, 17.415], [7.94, 3.318, 20.246], [4.286, 8.431, 20.583], [5.944, 5.836, 18.412], [6.065, 8.529, 24.038], [2.564, 3.28, 24.04], [0.814, 9.825, 24.416], [5.9, 9.82, 20.291], [2.474, 6.056, 18.856], [9.484, 1.721, 18.965], [9.564, 1.804, 22.65], [4.357, 7.158, 18.968], [6.063, 9.777, 22.453], [7.432, 1.891, 18.712], [5.776, 3.226, 19.018], [6.065, 7.054, 22.648], [7.599, 2.815, 16.994], [7.812, 9.826, 24.413], [1.786, 5.061, 15.735], [7.814, 4.577, 24.414], [9.723, 1.705, 15.182], [0.812, 4.576, 24.411], [0.814, 5.944, 22.938], [9.565, 8.529, 24.041], [9.565, 7.056, 22.65], [10.986, 0.861, 20.839], [9.858, 2.686, 20.63], [5.784, 0.69, 18.842], [7.105, 2.34, 14.277], [8.773, 6.806, 14.609], [3.773, 3.032, 20.683], [2.596, 8.452, 14.238], [4.925, 1.302, 15.108], [7.897, 6.077, 20.786], [2.724, 3.665, 18.417], [1.013, 8.489, 13.908], [1.027, 5.029, 17.684], [10.167, 3.909, 16.969], [4.458, 5.164, 13.674], [7.468, 5.083, 15.072], [3.67, 2.641, 14.25], [0.425, 9.109, 12.636], [5.017, 6.318, 12.722], [2.211, 8.765, 16.525], [2.506, 0.698, 19.033], [7.315, 8.469, 12.015], [8.422, 8.985, 15.493], [4.2, 1.812, 16.967], [5.535, 5.736, 16.059], [9.945, 4.724, 14.46], [7.787, 10.789, 20.585], [3.992, 2.042, 18.968], [4.97, 4.045, 16.201], [3.219, 10.233, 16.1], [11.044, 9.338, 15.197]]}, "run_times": ["melt and quench of 2 cells with the learned potential PET-MAD, 64 runs (172 atoms): 2,895 to 4,950 s each on 4 vCPUs (AMD EPYC, Intel Xeon).", "r²SCAN relaxation, 128 runs (172 atoms): 465 to 4,455 s each on 16 vCPUs (AMD EPYC, Intel Xeon).", "HSE06 single point, 4 runs (172 atoms): 569 to 924 s each on 16 vCPUs (AMD EPYC)."]}